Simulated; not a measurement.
{"formula": "ZnAl5", "space_group": "Cm", "property": "electric field gradients and quadrupole couplings", "method": {"name": "r²SCAN", "program": "dft", "known_error": "In our tests on 74 crystals, 83 quadrupole couplings of various elements lay typically 10% from the measured ones, and within 25% four times in five, though small ones can be far off."}, "notes": ["The gradients are for atoms at rest. Vzz is the tensor's principal value of largest size. A coupling is the size of eQVzz/h, for the isotope's tabulated quadrupole moment Q (Stone, IAEA, INDC(NDS)-0833, 2021). A site's number counts its element's sites in the structure's order."], "caution": "Some of these results are doubtful; see the notes after them.", "structure": {"cell": {"a": 10.519, "b": 2.803, "c": 6.715, "beta": 106.49}, "sites": [["Zn", "2a", 0, 0, 0], ["Al", "2a", 0.0558, 0, 0.6094], ["Al", "2a", 0.3347, 0, 0.6682], ["Al", "2a", 0.3887, 0, 0.2751], ["Al", "2a", 0.6664, 0, 0.3305], ["Al", "2a", 0.721, 0, 0.9427]], "relaxed_in": "r²SCAN", "starting_structure": "a calculated one from the Alexandria database"}, "values": {"sites": {"Zn": {"Vzz_1e21_V_per_m2": 0.83, "asymmetry": 0.84, "isotope": "67Zn", "quadrupole_coupling_size_MHz": 2.44, "highest_NQR_line_MHz": 0.663}, "Al1": {"Vzz_1e21_V_per_m2": 0.38, "asymmetry": 0.25, "Vzz_axis": "at 80° to its shortest bond (to Al)", "isotope": "27Al", "quadrupole_coupling_size_MHz": 1.36, "highest_NQR_line_MHz": 0.403}, "Al2": {"Vzz_1e21_V_per_m2": 0.41, "asymmetry": 0.53, "Vzz_axis": "at 30° to its shortest bond (to Zn)", "isotope": "27Al", "quadrupole_coupling_size_MHz": 1.44, "highest_NQR_line_MHz": 0.411}, "Al3": {"Vzz_1e21_V_per_m2": 0.51, "asymmetry": 0.43, "Vzz_axis": "at 76° to its shortest bond (to Al)", "isotope": "27Al", "quadrupole_coupling_size_MHz": 1.81, "highest_NQR_line_MHz": 0.524}, "Al4": {"Vzz_1e21_V_per_m2": 0.18, "asymmetry": 0.35, "Vzz_axis": "at 31° to its shortest bond (to Zn)", "isotope": "27Al", "quadrupole_coupling_size_MHz": 0.632, "highest_NQR_line_MHz": 0.185}, "Al5": {"Vzz_1e21_V_per_m2": 0.78, "asymmetry": 0.21, "Vzz_axis": "at 74° to its shortest bond (to Al)", "isotope": "27Al", "quadrupole_coupling_size_MHz": 2.78, "highest_NQR_line_MHz": 0.826}}}, "ground_state": {"method": "r²SCAN", "program": "dft", "energy_above_hull_meV_per_atom": 60, "magnetic_order": "none"}, "notes_on_the_results": {"notes": ["At Al1, a coarser mesh of k-points changes the gradient by 6%.", "At Al4, a coarser mesh of k-points changes the gradient by 13%.", "By Löwdin's projections, Al2's p orbital along the axis of Vzz holds 0.79 electrons, and the two across it 0.70 each on average; Al3's p orbital along the axis of Vzz holds 0.78 electrons, and the two across it 0.70 each on average; Al5's p orbital along the axis of Vzz holds 0.83 electrons, and the two across it 0.71 each on average. These counts move charge from anions to cations, so they compare only between sites with like neighbours, and to about 0.03 electron. In our tests an imbalance of under 0.2 electron followed the gradient poorly.", "At Zn, a coarser mesh of k-points may change the gradient by up to a quarter, or by 0.04 × 10²¹ V/m² where it is small.", "Where the asymmetry is near 1, Vzz's sign and axis say little.", "The remaining notes are on the crystal's structure and ground state.", "Another structure of this formula, one from Alexandria in space group P4/mmm, lies 44 meV per atom below the crystal."]}, "run_times": {"this_property": ["r²SCAN single point with electric field gradients, 2 runs (6 atoms): 20 s (2,304 k-points) and 37 s (4,500 k-points) on 16 vCPUs (Intel Xeon).", "r²SCAN single point (6 atoms, 972 k-points): 21 s on 4 vCPUs (AMD EPYC).", "Together these used 17 vCPU-minutes."]}}